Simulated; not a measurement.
{"formula": "Bi2O2S", "space_group": "Pnnm", "property": "barrier to an ion's migration", "of": {"ion": "O", "charge": -2, "mechanism": "interstitial", "path": "the easiest"}, "method": {"name": "r²SCAN in a supercell, on paths from nudged elastic bands in the learned potential PET-OMat", "program": "The DFT code, with UPET 0.3.1 and ASE 3.30 for the paths", "known_error": "For insulators' own interstitials we have compared only four barriers with measurements, and plain r²SCAN was 0.2 to 0.4 eV too low for F in three fluorites, and 0.06 for Ag in AgBr."}, "notes": ["Within one search, any second potential only recalculates the energies, with no atom moved, and its figures aren't given here.", "The values leave out spin–orbit coupling.", "The remaining notes are on the crystal's structure and ground state.", "Without spin–orbit coupling, the gap in r²SCAN of a compound of Pb, Bi or Po can be far wider than the real one, as it is in PbTe and Bi₂Te₃.", "With spin–orbit coupling a gap in r²SCAN is usually too narrow, so it needn't be nearer the real one than the gap without."], "values": {"barrier_eV": null}, "structure": {"cell": {"a": 3.92, "b": 11.965, "c": 3.849}, "sites": [["Bi", "4g", 0.1111, 0.3556, 0], ["O", "4g", 0.4232, 0.7486, 0], ["S", "2a", 0, 0, 0]], "relaxed_in": "r²SCAN", "starting_structure": "a calculated one from the Materials Project"}, "ground_state": {"method": "r²SCAN", "program": "dft", "energy_above_hull_meV_per_atom": 0, "magnetic_order": "none"}, "notes_on_the_results": {"notes": ["No barrier is given, since with the charge of O as a simple ion, the supercell of one of the interstitial's forms has a filled level that is no lower than the bottom of the crystal's conduction band, so the interstitial wouldn't keep that charge in r²SCAN.", "The search ran in the learned potential PET-OMat, in a supercell of 80 atoms that repeats every 11.0 Å, with the crystal's lattice held. The interstitial is made by adding O²⁻, against a uniform background charge.", "As the potential relaxes it in this supercell, without DFT, the interstitial can rest in several forms. Form A is at (0.26, 0.00, 0.00), with 1 S at 1.66 Å. Form B, which is 0.02 eV higher, is at (0.02, 0.09, 0.00), with 1 S at 1.65 Å. Form C, which is 0.09 eV higher, is at (0.00, 0.00, 0.26), with 1 S at 1.65 Å. In r²SCAN, form B is the lowest, and form A is 0.31 eV higher and form C is 0.35 eV higher.", "Energies are counted from the interstitial's lowest form, and the potential's values, in the same supercell, are in brackets. Those, and the lengths of the hops, come from structures that the potential relaxed and DFT didn't. The interstitial's hop calculated in r²SCAN is one from form B to form A, of 4.89 Å, with its saddle at −0.20 eV (0.92).", "DFT's steps broke off before they had settled the saddle at −0.20 eV, so that energy is only the last step's, and is no result. The potential's own energies, on structures that it relaxed and DFT didn't, give 0.92 eV in this supercell. DFT has no energy for the saddle that limits the path, and each figure that it has comes from a run that broke down, so it is no result."]}, "run_times": {"this_property": ["The learned potential PET-MAD, relaxations and nudged elastic bands for an interstitial's hops (81 atoms, at least 20 paths, minima and saddles relaxed again with 321 atoms): 80 min on 16 vCPUs (AMD EPYC).", "The learned potential PET-OMat, relaxations and nudged elastic bands for an interstitial's hops (81 atoms, at least 24 paths, minima and saddles relaxed again with 321 atoms): 1.7 h on 16 vCPUs (AMD EPYC).", "The learned potential PET-OMat, finite-difference Hessian to precondition DFT's steps, 4 runs (81 atoms): 62 to 63 s each on 4 vCPUs (AMD EPYC), summing to 4.2 min.", "r²SCAN single point, 17 runs (81 atoms, 1 k-point, charged cell): 70 s to 2.4 min each on 4 vCPUs (Intel Xeon), summing to 30 min.", "Together these used 52 vCPU-hours."]}}